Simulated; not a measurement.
{"material": "LaNi₃ on CdZnTe₂(001)", "family": "metallic compounds on III–V and II–VI semiconductors", "design": {"semiconductor": "CdZnTe2", "face": "(001)", "contact": "LaNi3"}, "name": "LaNi₃ on CdZnTe₂(001)", "semiconductor": "CdZnTe2", "semiconductor_face": "(001)", "contact": "LaNi3", "contact_structure": "relaxed from COD 1539220", "contact_space_group": "R-3m", "spin": "none, so any magnetic order is left out", "terminating_element": null, "segregated_element": null, "method": "Periodic cells of alternating semiconductor and contact, each with two interfaces and its own orientation of the contact, which takes the strain. The learned potential PET-MAD chose each cell's endings and arrangement. Our DFT code then relaxed all but the semiconductor's middle in r²SCAN (PAW, 480 eV). A barrier joins r²SCAN's Fermi level to the bulk's HSE06 band edges through the electrostatic potential in that middle, with spin–orbit coupling in the valence edge. It and the interface energy are means of the cell's two interfaces. The interface energy is against the bulk semiconductor and the strained contact, whose strain energy is the learned potential's, at the chemical potentials given, which are in the middle of any range that is left free, and against the pure element for any added atoms. That with no reservoir has each cell at the potentials that favour it least, of those that the two crystals allow with the difference between the two mixed elements held as given. A relaxation has settled once its forces are under 0.12 eV/Å and the next step promises under 0.03 eV, or once they are under 0.35 eV/Å and two steps have gained under 0.03 eV.", "check_against_measurements": {"summary": "This method failed its comparison with measurements on such contacts. Against 47 published barriers of cleanly laid contacts on III–V crystals, nearly all pure metals and two on an antimony-covered face, it was 0.30 eV off (root mean square), and 0.19 eV too low on average. The difference between two contacts on one crystal was 0.22 eV off, which is worse than the 0.17 eV of predicting none, though the difference between two semiconductors under one metal did beat that. These compounds, the ordered alloys and interface energies are unchecked. So these values are this method's, and aren't known to be a real contact's.", "properties": {}}, "notes": ["every interface is clean and at 0 K; the search lets the outer 3 to 4 Å of each crystal mix, which for a reactive metal can take up most or all of the contact, as that may be only 11 Å thick", "the search is short and can miss the lowest arrangement, and the barriers have no image lowering or band bending", "the k-mesh is shifted to leave out the zone's centre, so states at a band's very edge aren't sampled; a negative barrier means that the Fermi level lies in the band, and its size is rough", "VASP supplied the band edges' small steps from the k-mesh to the true extrema, and the spin–orbit shift", "the two mixed elements' chemical potentials differ as the energies of formation of CdTe and ZnTe do, or as nearly as the contact allows", "CdZnTe₂ is an ordered crystal, which stands for the alloy with equal parts", "a parent compound's calculated gap is 0.2 to 0.4 eV too narrow, so this crystal's is probably narrower than the real alloy's", "the comparison with measurements above has no II–VI crystal; in a separate one, electron barriers on ZnS, ZnTe and CdTe were nearly 0.4 eV too low"], "caution": "Some of these results are doubtful; see the notes after them.", "electron_barrier_eV": 0.13, "hole_barrier_eV": 1.35, "hse06_band_gap_eV": 1.48, "interface_energy_J_per_m2": -0.94, "interface_energy_with_no_reservoir_J_per_m2": -0.3, "values_are": "means over the cells", "cells_without_a_result": 0, "barrier_standard_error_eV": 0.11, "barrier_standard_error_is": "from the difference between a cell's two interfaces", "chemical_potentials_against_the_elements_eV": {"Cd": -0.56, "Zn": -0.56, "Te": -0.56, "La": -0.52, "Ni": -0.17}, "cells": [{"contact_face": "(10-11)", "contact_strains_percent": [1.8, -7.0], "area_angstrom2": 119.8, "formula": "Cd24La38Ni87Te56Zn24", "electron_barrier_eV": 0.03, "hole_barrier_eV": 1.45, "interface_energy_J_per_m2": -0.93, "rough_electron_barriers_at_the_semiconductors_upper_and_lower_faces_from_the_field_in_its_middle_eV": [-0.05, 0.1], "depth_of_the_deepest_atom_whose_bonding_differs_from_the_bulks_angstrom": 5.0, "k_mesh": [4, 2, 1], "largest_force_eV_per_angstrom": 0.075, "relaxation_settled": true, "thickest_mixed_layer_angstrom": 6.1, "contact_atoms": 125, "contact_atoms_over_3.6_angstrom_from_the_semiconductors": 90, "structure_from_the_learned_potential": {"lattice_angstrom": [[-8.936, 0.0, 0.0], [-4.468, -13.403, 0.0], [5.457, 3.73, 45.094]], "species": ["Ni", "Ni", "Ni", "Ni", "Ni", "Ni", "Ni", "Ni", "Ni", "Ni", "Ni", "Ni", "Ni", "Ni", "Ni", "Ni", "Ni", "Ni", "Ni", "Ni", "Ni", "Te", "La", "La", "La", "Ni", "La", "Ni", "La", "Ni", "La", "La", "Te", "Te", "Te", "Te", "Te", "Te", "Cd", "La", "La", "Cd", "Cd", "Cd", "Cd", "Cd", "La", "Te", "Te", "Te", "Te", "Te", "Te", "Zn", "Zn", "Zn", "Zn", "Zn", "Zn", "Te", "Te", "Te", "Te", "Te", "Te", "Cd", "Cd", "Cd", "Cd", "Cd", "Cd", "Te", "Te", "Te", "Te", "Te", "Te", "Zn", "Zn", "Zn", "Zn", "Zn", "Zn", "Te", "Te", "Te", "Te", "Te", "Te", "Cd", "Cd", "Cd", "Cd", "Cd", "Cd", "Te", "Te", "Te", "Te", "Te", "Te", "Zn", "Zn", "Zn", "Zn", "Zn", "Zn", "Te", "Te", "Te", "Te", "Te", "Te", "Cd", "Cd", "Cd", "Cd", "Cd", "Cd", "Te", "Te", "Te", "Te", "Te", "Te", "Zn", "Zn", "Zn", "Zn", "La", "Zn", "La", "Zn", "Te", "La", "Te", "Te", "Te", "Te", "Te", "Te", "La", "La", "Ni", "Ni", "La", "Ni", "La", "La", "La", "La", "Ni", "Ni", "Ni", "Ni", "Ni", "Ni", "Ni", "Ni", "Ni", "Ni", "Ni", "Ni", "Ni", "Ni", "Ni", "Ni", "Ni", "Ni", "Ni", "Ni", "Ni", "Ni", "Ni", "Ni", "La", "La", "La", "Ni", "Ni", "Ni", "La", "La", "La", "Ni", "Ni", "Ni", "La", "La", "La", "Ni", "Ni", "Ni", "Ni", "Ni", "Ni", "Ni", "Ni", "Ni", "Ni", "Ni", "Ni", "Ni", "Ni", "Ni", "Ni", "Ni", "Ni", "Ni", "Ni", "Ni", "La", "La", "La", "Ni", "Ni", "Ni", "La", "La", "La", "Ni", "Ni", "Ni", "La", "La", "La", "Ni", "Ni", "Ni"], "cartesian_positions_angstrom": [[-7.532, -11.439, -18.442], [-6.732, -9.124, -18.39], [-4.524, -2.538, -18.397], [-6.026, -6.936, -18.392], [-5.322, -4.681, -18.343], [-3.755, -0.274, -18.318], [-3.519, -6.367, -17.973], [-4.793, -10.873, -17.865], [-1.992, -1.881, -17.845], [-9.184, -3.519, -17.748], [-9.945, -5.811, -17.683], [-10.625, -8.029, -17.634], [-11.338, -10.335, -17.608], [-12.035, -12.55, -17.531], [-8.469, -1.319, -17.476], [-7.57, -5.308, -17.466], [-5.994, -0.934, -17.402], [-8.971, -9.731, -17.41], [-6.148, -12.98, -16.93], [-3.834, -1.636, -16.335], [-5.47, -5.914, -16.346], [-6.616, -10.386, -16.23], [-4.095, -8.268, -16.042], [-3.05, -4.526, -15.913], [-9.113, -12.334, -15.855], [-9.19, -4.604, -15.756], [-6.647, -3.27, -15.663], [-10.567, -9.403, -15.636], [-8.248, -7.409, -15.646], [-7.362, -0.433, -15.5], [-1.203, -1.573, -15.026], [-12.778, -11.556, -14.882], [-4.165, -2.103, -13.856], [-5.305, -6.175, -13.829], [-9.578, -5.088, -13.41], [-9.849, -9.751, -13.336], [-7.751, -1.039, -13.033], [-6.708, -12.351, -13.024], [-5.454, -9.216, -12.741], [-9.726, -12.902, -11.987], [-2.581, -7.179, -12.022], [-12.442, -10.992, -11.699], [-3.198, -3.989, -11.534], [-7.712, -8.878, -11.229], [-6.879, -3.154, -11.182], [-6.701, -5.817, -10.908], [-6.468, -13.324, -10.01], [-4.504, -1.975, -9.543], [-9.196, -6.774, -9.517], [-8.902, -11.149, -9.391], [-4.423, -6.732, -9.395], [-9.013, -2.31, -9.315], [-4.417, -11.193, -9.056], [-8.945, -8.851, -7.834], [-8.968, -4.547, -7.858], [-4.485, -8.842, -7.785], [-4.454, -4.49, -7.878], [-4.538, 0.061, -7.807], [0.118, -0.153, -7.75], [-11.169, -8.936, -6.376], [-2.234, -4.468, -6.376], [-6.702, -8.936, -6.376], [-6.702, -4.468, -6.376], [-6.702, 0.0, -6.376], [-2.234, 0.0, -6.376], [-11.169, -11.169, -4.653], [-2.234, -6.702, -4.653], [-6.702, -11.169, -4.653], [-6.702, -6.702, -4.653], [-6.702, -2.234, -4.653], [-2.234, -2.234, -4.653], [-8.936, -11.169, -2.929], [-8.936, -6.702, -2.929], [-4.468, -11.169, -2.929], [-4.468, -6.702, -2.929], [-4.468, -2.234, -2.929], [-8.936, -2.234, -2.929], [-8.936, -8.936, -1.464], [-8.936, -4.468, -1.464], [-4.468, -8.936, -1.464], [-4.468, -4.468, -1.464], [-4.468, 0.0, -1.464], [0.0, 0.0, -1.464], [-11.169, -8.936, 0.0], [-2.234, -4.468, 0.0], [-6.702, -8.936, 0.0], [-6.702, -4.468, 0.0], [-6.702, 0.0, 0.0], [-2.234, 0.0, 0.0], [-11.169, -11.169, 1.724], [-2.234, -6.702, 1.724], [-6.702, -11.169, 1.724], [-6.702, -6.702, 1.724], [-6.702, -2.234, 1.724], [-2.234, -2.234, 1.724], [-8.936, -11.169, 3.447], [-8.936, -6.702, 3.447], [-4.468, -11.169, 3.447], [-4.468, -6.702, 3.447], [-4.468, -2.234, 3.447], [-8.936, -2.234, 3.447], [-8.936, -8.936, 4.912], [-8.936, -4.468, 4.912], [-4.468, -8.936, 4.912], [-4.468, -4.468, 4.912], [-4.468, 0.0, 4.912], [0.0, 0.0, 4.912], [-11.169, -8.936, 6.376], [-2.234, -4.468, 6.376], [-6.702, -8.936, 6.376], [-6.702, -4.468, 6.376], [-6.702, 0.0, 6.376], [-2.234, 0.0, 6.376], [-11.341, -11.162, 8.041], [-1.998, -6.688, 8.02], [-6.734, -11.16, 8.084], [-6.357, -6.731, 8.097], [-6.957, -2.235, 8.07], [-2.244, -2.225, 8.055], [-4.592, -2.065, 9.674], [-4.08, -7.117, 9.901], [-8.723, -6.781, 9.811], [-9.1, -2.319, 9.944], [-4.545, -11.368, 9.921], [-9.058, -10.86, 9.866], [-9.68, -13.177, 10.755], [-5.23, -9.248, 11.329], [-0.204, -0.17, 11.477], [-5.388, -5.52, 11.77], [-10.354, -8.613, 11.946], [-6.926, -7.637, 12.013], [-8.388, -4.631, 12.127], [-7.44, -10.325, 12.217], [-11.302, -13.431, 12.787], [-4.495, -2.41, 12.78], [-6.731, -13.004, 13.156], [-4.051, -8.416, 13.699], [-2.25, -4.342, 13.707], [-8.428, -7.07, 14.204], [-9.476, -10.695, 14.198], [-6.953, -3.216, 14.513], [-0.812, -1.585, 15.43], [-12.483, -11.408, 15.429], [-6.191, -12.535, 15.691], [-3.079, -3.448, 15.88], [-5.197, -5.532, 16.022], [-4.435, -8.366, 16.103], [-6.972, -9.676, 16.076], [-4.598, -0.639, 16.242], [-10.626, -8.395, 16.346], [-9.174, -4.688, 16.503], [-8.1, -7.072, 16.714], [-9.753, -11.262, 16.623], [-6.897, -2.416, 16.804], [-4.664, -3.207, 17.665], [-7.616, -11.999, 17.622], [-6.016, -7.614, 17.82], [-5.238, -11.552, 17.715], [-1.616, -0.402, 17.789], [-2.279, -2.62, 17.901], [-2.952, -4.894, 17.942], [-3.65, -7.117, 18.045], [-4.407, -9.405, 18.116], [-11.536, -10.963, 18.151], [-8.806, -2.218, 18.209], [-10.078, -6.56, 18.36], [-9.758, -12.656, 18.632], [-7.54, -5.974, 18.734], [-6.865, -3.762, 18.726], [-8.269, -8.234, 18.736], [-9.049, -10.39, 18.702], [-6.008, -1.529, 18.777], [-6.634, -9.957, 18.96], [-3.68, -0.99, 18.931], [-5.172, -5.445, 18.934], [-11.232, -8.726, 19.863], [-12.641, -13.223, 19.162], [-9.789, -4.214, 19.898], [-4.466, -10.688, 20.157], [-1.506, -1.599, 20.083], [-2.987, -6.081, 20.179], [-4.116, -3.344, 20.51], [-5.561, -7.828, 20.581], [-7.018, -12.3, 20.453], [-5.161, -0.596, 20.89], [-6.703, -5.052, 20.915], [-8.182, -9.557, 20.903], [-7.402, -2.388, 21.11], [-8.841, -6.953, 21.175], [-10.391, -11.495, 21.101], [-3.03, -1.205, 22.039], [-4.532, -5.668, 22.088], [-6.018, -10.188, 22.058], [-0.629, -0.689, 22.228], [-2.139, -5.164, 22.354], [-3.636, -9.651, 22.324], [-4.351, -11.91, 22.274], [-1.41, -2.922, 22.348], [-2.897, -7.406, 22.364], [-7.049, -0.139, 22.675], [-8.527, -4.593, 22.728], [-10.029, -9.101, 22.716], [-5.234, -1.809, 23.064], [-6.718, -6.287, 23.102], [-8.224, -10.758, 23.046], [-8.956, -12.989, 23.089], [-6.006, -4.04, 23.093], [-7.466, -8.54, 23.114], [-6.564, -12.466, 23.279], [-3.607, -3.531, 23.345], [-5.087, -8.02, 23.381], [-11.187, -11.204, 24.293], [-8.212, -2.248, 24.285], [-9.69, -6.756, 24.319], [-4.442, -13.079, 24.508], [-1.442, -4.138, 24.538], [-2.938, -8.626, 24.532], [-4.039, -5.862, 24.912], [-5.523, -10.364, 24.893], [-2.56, -1.374, 24.86], [-5.146, -3.116, 25.251], [-6.62, -7.615, 25.311], [-8.087, -12.017, 25.216], [-7.311, -5.005, 25.595], [-8.77, -9.471, 25.648], [-5.832, -0.494, 25.622], [-2.959, -3.724, 26.506], [-4.444, -8.258, 26.503], [-5.973, -12.626, 26.53]]}, "structure_relaxed_in_r2scan": {"lattice_angstrom": [[-8.936, 0.0, 0.0], [-4.468, -13.403, 0.0], [5.451, 3.727, 45.139]], "species": ["Ni", "Ni", "Ni", "Ni", "Ni", "Ni", "Ni", "Ni", "Ni", "Ni", "Ni", "Ni", "Ni", "Ni", "Ni", "Ni", "Ni", "Ni", "Ni", "Ni", "Ni", "Te", "La", "La", "La", "Ni", "La", "Ni", "La", "Ni", "La", "La", "Te", "Te", "Te", "Te", "Te", "Te", "Cd", "La", "La", "Cd", "Cd", "Cd", "Cd", "Cd", "La", "Te", "Te", "Te", "Te", "Te", "Te", "Zn", "Zn", "Zn", "Zn", "Zn", "Zn", "Te", "Te", "Te", "Te", "Te", "Te", "Cd", "Cd", "Cd", "Cd", "Cd", "Cd", "Te", "Te", "Te", "Te", "Te", "Te", "Zn", "Zn", "Zn", "Zn", "Zn", "Zn", "Te", "Te", "Te", "Te", "Te", "Te", "Cd", "Cd", "Cd", "Cd", "Cd", "Cd", "Te", "Te", "Te", "Te", "Te", "Te", "Zn", "Zn", "Zn", "Zn", "Zn", "Zn", "Te", "Te", "Te", "Te", "Te", "Te", "Cd", "Cd", "Cd", "Cd", "Cd", "Cd", "Te", "Te", "Te", "Te", "Te", "Te", "Zn", "Zn", "Zn", "Zn", "La", "Zn", "La", "Zn", "Te", "La", "Te", "Te", "Te", "Te", "Te", "Te", "La", "La", "Ni", "Ni", "La", "Ni", "La", "La", "La", "La", "Ni", "Ni", "Ni", "Ni", "Ni", "Ni", "Ni", "Ni", "Ni", "Ni", "Ni", "Ni", "Ni", "Ni", "Ni", "Ni", "Ni", "Ni", "Ni", "Ni", "Ni", "Ni", "Ni", "Ni", "La", "La", "La", "Ni", "Ni", "Ni", "La", "La", "La", "Ni", "Ni", "Ni", "La", "La", "La", "Ni", "Ni", "Ni", "Ni", "Ni", "Ni", "Ni", "Ni", "Ni", "Ni", "Ni", "Ni", "Ni", "Ni", "Ni", "Ni", "Ni", "Ni", "Ni", "Ni", "Ni", "La", "La", "La", "Ni", "Ni", "Ni", "La", "La", "La", "Ni", "Ni", "Ni", "La", "La", "La", "Ni", "Ni", "Ni"], "cartesian_positions_angstrom": [[-7.487, -11.444, -18.459], [-6.729, -9.12, -18.429], [-4.518, -2.536, -18.404], [-6.03, -6.933, -18.424], [-5.332, -4.675, -18.372], [-3.736, -0.268, -18.32], [-3.51, -6.365, -18.001], [-4.837, -10.884, -17.911], [-1.973, -1.903, -17.859], [-9.154, -3.525, -17.741], [-9.942, -5.803, -17.705], [-10.607, -8.041, -17.674], [-11.344, -10.336, -17.629], [-12.041, -12.548, -17.526], [-8.46, -1.323, -17.469], [-7.561, -5.322, -17.457], [-5.981, -0.922, -17.386], [-8.988, -9.753, -17.439], [-6.129, -12.991, -16.927], [-3.8, -1.614, -16.354], [-5.448, -5.919, -16.39], [-6.626, -10.351, -16.244], [-4.104, -8.282, -16.063], [-3.036, -4.514, -15.93], [-9.112, -12.326, -15.841], [-9.184, -4.635, -15.754], [-6.611, -3.264, -15.671], [-10.573, -9.393, -15.652], [-8.285, -7.42, -15.643], [-7.357, -0.421, -15.48], [-1.166, -1.641, -15.042], [-12.772, -11.54, -14.903], [-4.148, -2.045, -13.866], [-5.263, -6.138, -13.881], [-9.536, -5.13, -13.415], [-9.858, -9.753, -13.354], [-7.75, -1.119, -13.056], [-6.698, -12.285, -13.051], [-5.387, -9.176, -12.833], [-9.779, -12.852, -12.011], [-2.571, -7.192, -12.039], [-12.469, -11.059, -11.732], [-3.313, -4.072, -11.584], [-7.623, -8.905, -11.267], [-6.834, -3.226, -11.2], [-6.753, -5.914, -10.956], [-6.466, -13.369, -10.133], [-4.497, -2.016, -9.514], [-9.211, -6.734, -9.462], [-8.882, -11.162, -9.386], [-4.431, -6.725, -9.377], [-8.985, -2.3, -9.308], [-4.496, -11.189, -9.05], [-8.938, -8.852, -7.868], [-8.971, -4.538, -7.868], [-4.486, -8.833, -7.8], [-4.452, -4.49, -7.897], [-4.535, 0.054, -7.827], [0.11, -0.146, -7.758], [-11.169, -8.936, -6.376], [-2.234, -4.468, -6.376], [-6.702, -8.936, -6.376], [-6.702, -4.468, -6.376], [-6.702, 0.0, -6.376], [-2.234, 0.0, -6.376], [-11.169, -11.169, -4.653], [-2.234, -6.702, -4.653], [-6.702, -11.169, -4.653], [-6.702, -6.702, -4.653], [-6.702, -2.234, -4.653], [-2.234, -2.234, -4.653], [-8.936, -11.169, -2.929], [-8.936, -6.702, -2.929], [-4.468, -11.169, -2.929], [-4.468, -6.702, -2.929], [-4.468, -2.234, -2.929], [-8.936, -2.234, -2.929], [-8.936, -8.936, -1.464], [-8.936, -4.468, -1.464], [-4.468, -8.936, -1.464], [-4.468, -4.468, -1.464], [-4.468, 0.0, -1.464], [0.0, 0.0, -1.464], [-11.169, -8.936, 0.0], [-2.234, -4.468, 0.0], [-6.702, -8.936, 0.0], [-6.702, -4.468, 0.0], [-6.702, 0.0, 0.0], [-2.234, 0.0, 0.0], [-11.169, -11.169, 1.724], [-2.234, -6.702, 1.724], [-6.702, -11.169, 1.724], [-6.702, -6.702, 1.724], [-6.702, -2.234, 1.724], [-2.234, -2.234, 1.724], [-8.936, -11.169, 3.447], [-8.936, -6.702, 3.447], [-4.468, -11.169, 3.447], [-4.468, -6.702, 3.447], [-4.468, -2.234, 3.447], [-8.936, -2.234, 3.447], [-8.936, -8.936, 4.912], [-8.936, -4.468, 4.912], [-4.468, -8.936, 4.912], [-4.468, -4.468, 4.912], [-4.468, 0.0, 4.912], [0.0, 0.0, 4.912], [-11.169, -8.936, 6.376], [-2.234, -4.468, 6.376], [-6.702, -8.936, 6.376], [-6.702, -4.468, 6.376], [-6.702, 0.0, 6.376], [-2.234, 0.0, 6.376], [-11.318, -11.16, 8.07], [-2.011, -6.69, 8.06], [-6.738, -11.164, 8.1], [-6.373, -6.726, 8.13], [-6.939, -2.231, 8.106], [-2.249, -2.225, 8.075], [-4.571, -2.053, 9.679], [-4.132, -7.08, 9.877], [-8.724, -6.8, 9.786], [-9.098, -2.325, 9.93], [-4.564, -11.348, 9.89], [-9.05, -10.871, 9.8], [-9.666, -13.145, 10.73], [-5.202, -9.208, 11.306], [-0.198, -0.15, 11.453], [-5.318, -5.479, 11.82], [-10.237, -8.668, 12.02], [-6.831, -7.567, 12.061], [-8.311, -4.68, 12.146], [-7.351, -10.263, 12.328], [-11.293, -13.427, 12.715], [-4.498, -2.488, 12.818], [-6.671, -12.929, 13.188], [-3.987, -8.354, 13.681], [-2.212, -4.376, 13.688], [-8.408, -7.097, 14.24], [-9.488, -10.771, 14.245], [-6.972, -3.189, 14.522], [-0.84, -1.618, 15.438], [-12.536, -11.395, 15.428], [-6.189, -12.556, 15.728], [-3.07, -3.447, 15.854], [-5.149, -5.518, 15.986], [-4.441, -8.379, 16.059], [-6.996, -9.703, 16.116], [-4.641, -0.635, 16.195], [-10.616, -8.445, 16.348], [-9.166, -4.674, 16.49], [-8.122, -7.067, 16.733], [-9.791, -11.286, 16.666], [-6.917, -2.471, 16.823], [-4.663, -3.188, 17.629], [-7.638, -12.04, 17.636], [-6.021, -7.605, 17.786], [-5.251, -11.562, 17.74], [-1.596, -0.408, 17.815], [-2.281, -2.624, 17.891], [-2.955, -4.891, 17.939], [-3.649, -7.133, 18.013], [-4.444, -9.41, 18.082], [-11.572, -10.948, 18.175], [-8.815, -2.211, 18.216], [-10.084, -6.559, 18.348], [-9.789, -12.663, 18.643], [-7.524, -5.976, 18.745], [-6.845, -3.77, 18.743], [-8.264, -8.238, 18.749], [-9.04, -10.399, 18.715], [-6.022, -1.52, 18.756], [-6.637, -9.948, 18.956], [-3.695, -0.989, 18.894], [-5.166, -5.441, 18.904], [-11.208, -8.724, 19.865], [-12.638, -13.21, 19.27], [-9.786, -4.213, 19.881], [-4.449, -10.642, 20.166], [-1.518, -1.598, 20.09], [-3.004, -6.08, 20.174], [-4.121, -3.333, 20.511], [-5.555, -7.825, 20.584], [-7.003, -12.301, 20.471], [-5.167, -0.608, 20.893], [-6.694, -5.067, 20.926], [-8.174, -9.564, 20.918], [-7.415, -2.407, 21.124], [-8.838, -6.948, 21.175], [-10.376, -11.481, 21.118], [-3.022, -1.191, 22.066], [-4.521, -5.665, 22.103], [-6.006, -10.184, 22.078], [-0.619, -0.681, 22.237], [-2.126, -5.161, 22.342], [-3.619, -9.649, 22.343], [-4.355, -11.89, 22.29], [-1.417, -2.913, 22.353], [-2.894, -7.4, 22.371], [-7.047, -0.132, 22.691], [-8.526, -4.594, 22.734], [-10.019, -9.102, 22.721], [-5.24, -1.814, 23.08], [-6.713, -6.294, 23.111], [-8.214, -10.765, 23.066], [-8.976, -12.989, 23.107], [-6.017, -4.043, 23.115], [-7.48, -8.543, 23.133], [-6.569, -12.461, 23.302], [-3.62, -3.538, 23.345], [-5.094, -8.023, 23.383], [-11.184, -11.192, 24.302], [-8.217, -2.251, 24.286], [-9.679, -6.764, 24.296], [-4.449, -13.065, 24.519], [-1.456, -4.131, 24.54], [-2.939, -8.608, 24.557], [-4.028, -5.868, 24.93], [-5.522, -10.354, 24.928], [-2.564, -1.37, 24.878], [-5.151, -3.118, 25.27], [-6.617, -7.624, 25.331], [-8.1, -12.03, 25.246], [-7.331, -5.015, 25.612], [-8.784, -9.482, 25.674], [-5.86, -0.482, 25.636], [-2.952, -3.705, 26.532], [-4.44, -8.267, 26.555], [-5.961, -12.621, 26.577]]}}, {"contact_face": "(0001)", "contact_strains_percent": [7.0, 2.9], "area_angstrom2": 119.8, "formula": "Cd23La41Ni95Te56Zn24", "electron_barrier_eV": 0.23, "hole_barrier_eV": 1.25, "interface_energy_J_per_m2": -0.94, "rough_electron_barriers_at_the_semiconductors_upper_and_lower_faces_from_the_field_in_its_middle_eV": [0.03, 0.44], "depth_of_the_deepest_atom_whose_bonding_differs_from_the_bulks_angstrom": 4.6, "k_mesh": [4, 2, 1], "largest_force_eV_per_angstrom": 0.094, "relaxation_settled": true, "thickest_mixed_layer_angstrom": 2.7, "contact_atoms": 136, "contact_atoms_over_3.6_angstrom_from_the_semiconductors": 105, "structure_from_the_learned_potential": {"lattice_angstrom": [[-8.936, 0.0, 0.0], [-4.468, -13.403, 0.0], [-1.899, 2.116, 47.022]], "species": ["Ni", "Ni", "Ni", "Ni", "Ni", "Ni", "Ni", "Ni", "Ni", "Ni", "Ni", "Ni", "Ni", "Ni", "Ni", "La", "La", "La", "La", "Ni", "Ni", "Ni", "Ni", "Ni", "La", "La", "La", "La", "Te", "Te", "Te", "Te", "Te", "Te", "Te", "La", "Cd", "Cd", "Cd", "La", "Cd", "Cd", "Te", "Te", "Te", "Te", "Te", "Te", "Zn", "Zn", "Zn", "Zn", "Zn", "Zn", "Te", "Te", "Te", "Te", "Te", "Te", "Cd", "Cd", "Cd", "Cd", "Cd", "Cd", "Te", "Te", "Te", "Te", "Te", "Te", "Zn", "Zn", "Zn", "Zn", "Zn", "Zn", "Te", "Te", "Te", "Te", "Te", "Te", "Cd", "Cd", "Cd", "Cd", "Cd", "Cd", "Te", "Te", "Te", "Te", "Te", "Te", "Zn", "Zn", "Zn", "Zn", "Zn", "Zn", "Te", "Te", "Te", "Te", "Te", "Te", "Cd", "Cd", "Cd", "Cd", "Cd", "Cd", "Te", "Te", "Te", "Te", "Te", "Te", "Zn", "Zn", "Zn", "Zn", "Zn", "La", "La", "Te", "Te", "La", "Te", "Te", "Te", "Zn", "Te", "Te", "La", "La", "La", "Ni", "Ni", "Ni", "Ni", "Ni", "La", "La", "La", "La", "La", "Ni", "Ni", "Ni", "Ni", "Ni", "Ni", "Ni", "Ni", "Ni", "Ni", "Ni", "Ni", "Ni", "Ni", "Ni", "Ni", "Ni", "Ni", "Ni", "Ni", "La", "La", "La", "La", "La", "Ni", "Ni", "Ni", "Ni", "Ni", "Ni", "Ni", "Ni", "Ni", "Ni", "Ni", "Ni", "Ni", "Ni", "Ni", "Ni", "Ni", "Ni", "Ni", "Ni", "La", "La", "La", "La", "La", "Ni", "Ni", "Ni", "Ni", "Ni", "La", "La", "La", "La", "La", "Ni", "Ni", "Ni", "Ni", "Ni", "Ni", "Ni", "Ni", "Ni", "Ni", "Ni", "Ni", "Ni", "Ni", "Ni", "Ni", "Ni", "Ni", "Ni", "Ni", "La", "La", "La", "La", "La", "Ni", "Ni", "Ni", "Ni", "Ni"], "cartesian_positions_angstrom": [[-5.38, -6.603, -17.564], [-5.082, -1.356, -17.589], [-5.188, -3.992, -17.572], [-0.724, -1.267, -17.54], [-7.411, -2.665, -17.541], [-5.368, -9.519, -17.466], [-2.882, -5.241, -17.473], [-9.704, -12.074, -17.518], [-2.88, -0.018, -17.522], [-7.452, -8.022, -17.488], [-9.663, -9.447, -17.431], [-9.669, -3.995, -17.499], [-9.547, -6.56, -17.375], [-5.218, -12.153, -17.431], [-11.977, -10.957, -17.34], [-7.643, -10.73, -15.992], [-6.899, -0.528, -15.824], [-3.373, -2.788, -15.735], [-7.34, -4.814, -15.691], [-4.424, -5.471, -15.738], [-9.038, -2.532, -15.708], [-8.759, -13.295, -15.684], [-8.898, -8.101, -15.594], [-4.662, -10.805, -15.547], [-5.43, -7.93, -14.987], [-11.095, -10.305, -14.881], [-10.756, -6.14, -14.748], [-1.159, -0.161, -14.455], [-9.365, -3.307, -13.402], [-4.861, -4.77, -13.395], [-5.961, -10.668, -13.305], [-8.173, -7.471, -13.296], [-4.093, -0.629, -13.348], [-11.93, -12.834, -12.708], [-3.17, -8.291, -12.456], [-6.482, -2.341, -11.936], [-2.343, -5.969, -10.918], [-6.359, -13.382, -11.008], [-11.313, -10.639, -10.89], [-6.6, -8.834, -10.697], [-2.048, -3.273, -10.662], [-6.904, -5.162, -10.549], [-8.85, -11.089, -9.551], [-4.466, -2.233, -9.388], [-8.644, -2.258, -9.356], [-8.971, -6.863, -9.294], [-4.654, -11.104, -9.286], [-4.606, -6.712, -9.203], [-8.955, -9.056, -7.804], [-8.907, -4.502, -7.843], [-4.441, -8.944, -7.756], [-4.496, -4.397, -7.803], [-4.453, 0.012, -7.905], [-0.006, -0.064, -7.84], [-11.169, -8.936, -6.376], [-2.234, -4.468, -6.376], [-6.702, -8.936, -6.376], [-6.702, -4.468, -6.376], [-6.702, 0.0, -6.376], [-2.234, 0.0, -6.376], [-11.169, -11.169, -4.653], [-2.234, -6.702, -4.653], [-6.702, -11.169, -4.653], [-6.702, -6.702, -4.653], [-6.702, -2.234, -4.653], [-2.234, -2.234, -4.653], [-8.936, -11.169, -2.929], [-8.936, -6.702, -2.929], [-4.468, -11.169, -2.929], [-4.468, -6.702, -2.929], [-4.468, -2.234, -2.929], [-8.936, -2.234, -2.929], [-8.936, -8.936, -1.464], [-8.936, -4.468, -1.464], [-4.468, -8.936, -1.464], [-4.468, -4.468, -1.464], [-4.468, 0.0, -1.464], [0.0, 0.0, -1.464], [-11.169, -8.936, 0.0], [-2.234, -4.468, 0.0], [-6.702, -8.936, 0.0], [-6.702, -4.468, 0.0], [-6.702, 0.0, 0.0], [-2.234, 0.0, 0.0], [-11.169, -11.169, 1.724], [-2.234, -6.702, 1.724], [-6.702, -11.169, 1.724], [-6.702, -6.702, 1.724], [-6.702, -2.234, 1.724], [-2.234, -2.234, 1.724], [-8.936, -11.169, 3.447], [-8.936, -6.702, 3.447], [-4.468, -11.169, 3.447], [-4.468, -6.702, 3.447], [-4.468, -2.234, 3.447], [-8.936, -2.234, 3.447], [-8.936, -8.936, 4.912], [-8.936, -4.468, 4.912], [-4.468, -8.936, 4.912], [-4.468, -4.468, 4.912], [-4.468, 0.0, 4.912], [0.0, 0.0, 4.912], [-11.169, -8.936, 6.376], [-2.234, -4.468, 6.376], [-6.702, -8.936, 6.376], [-6.702, -4.468, 6.376], [-6.702, 0.0, 6.376], [-2.234, 0.0, 6.376], [-11.198, -11.144, 8.038], [-1.866, -6.664, 8.072], [-6.862, -11.181, 8.18], [-6.751, -6.718, 8.054], [-6.727, -2.273, 8.039], [-2.358, -2.244, 8.087], [-4.32, -6.735, 9.41], [-8.939, -2.295, 9.774], [-8.754, -6.742, 10.026], [-4.497, -11.085, 9.912], [-4.613, -2.234, 10.032], [-9.208, -11.07, 10.096], [-2.477, -0.208, 10.336], [-3.678, -8.669, 11.13], [-8.758, -4.434, 11.347], [-10.201, -8.747, 11.371], [-4.515, -5.031, 11.34], [-7.16, -0.09, 11.437], [-6.72, -11.274, 12.352], [-5.75, -7.999, 12.837], [-1.102, -0.847, 13.056], [-3.774, -2.655, 13.152], [-7.075, -3.247, 13.288], [-10.544, -5.146, 13.214], [-9.248, -13.103, 13.705], [-4.882, -5.439, 13.736], [-12.64, -11.146, 13.808], [-8.904, -9.207, 13.82], [-2.904, -8.038, 14.37], [-7.88, -6.13, 15.064], [-7.648, -0.651, 15.399], [-4.812, -0.711, 16.008], [-4.833, -6.002, 16.01], [-9.002, -3.133, 15.973], [-4.621, -11.362, 16.078], [-9.287, -8.244, 16.08], [-6.248, -9.171, 16.142], [-2.159, -0.17, 16.172], [-10.19, -11.049, 16.235], [-5.879, -3.449, 16.436], [-2.197, -5.114, 16.425], [-8.43, -4.538, 17.832], [-4.103, -7.314, 17.84], [-10.824, -8.452, 17.838], [-6.329, -5.996, 17.866], [-1.682, -2.961, 17.84], [-8.424, -1.838, 17.894], [-6.261, -11.279, 17.908], [-6.242, -0.546, 17.921], [-3.989, -9.895, 17.896], [-8.548, -7.105, 17.931], [-3.997, -1.883, 17.928], [-12.942, -12.647, 17.959], [-8.497, -9.824, 17.944], [-8.531, -12.614, 17.946], [-4.145, -4.63, 18.146], [-3.321, -8.536, 19.794], [-7.72, -5.79, 19.806], [-3.127, -3.198, 19.778], [-7.698, -0.583, 19.813], [-7.776, -11.256, 19.779], [-10.779, -11.258, 19.724], [-6.351, -8.582, 19.698], [-10.727, -5.932, 19.779], [-6.256, -3.216, 19.824], [-1.746, -0.505, 19.722], [-4.878, -6.102, 19.863], [-9.249, -3.274, 19.822], [-4.773, -0.563, 19.848], [-4.763, -11.196, 19.819], [-9.387, -8.544, 19.808], [-4.039, -9.896, 21.708], [-8.53, -7.203, 21.675], [-4.042, -4.588, 21.67], [-8.488, -1.898, 21.704], [-8.503, -12.584, 21.682], [-4.045, -7.268, 21.768], [-8.513, -4.576, 21.746], [-4.013, -1.928, 21.687], [-12.965, -12.617, 21.676], [-8.528, -9.908, 21.661], [-10.788, -8.576, 21.737], [-6.299, -5.907, 21.782], [-1.784, -3.24, 21.741], [-6.262, -0.559, 21.738], [-6.286, -11.254, 21.686], [-10.755, -11.268, 23.067], [-6.278, -8.534, 23.051], [-10.819, -5.893, 23.122], [-6.237, -3.291, 23.126], [-1.808, -0.555, 23.054], [-3.338, -8.586, 23.768], [-7.814, -5.916, 23.777], [-3.31, -3.241, 23.72], [-7.782, -0.554, 23.719], [-7.789, -11.249, 23.688], [-4.845, -5.929, 24.72], [-9.272, -3.231, 24.404], [-4.822, -0.547, 24.367], [-4.844, -11.257, 24.358], [-9.31, -8.571, 24.336], [-4.872, -8.629, 25.746], [-9.344, -5.922, 25.795], [-4.805, -3.194, 25.738], [-0.372, -0.542, 25.708], [-9.296, -11.256, 25.682], [-2.623, -7.295, 25.828], [-7.106, -4.594, 25.819], [-2.604, -1.91, 25.746], [-11.535, -12.605, 25.732], [-7.086, -9.92, 25.714], [-11.571, -9.901, 25.781], [-7.108, -7.285, 25.789], [-2.588, -4.533, 25.757], [-7.058, -1.887, 25.755], [-7.079, -12.584, 25.726], [-10.719, -11.258, 27.591], [-6.335, -8.647, 27.66], [-10.928, -5.854, 27.677], [-6.243, -3.247, 27.622], [-1.869, -0.545, 27.597], [-4.794, -0.542, 27.709], [-4.848, -11.288, 27.706], [-9.382, -8.581, 27.647], [-4.898, -5.94, 28.455], [-9.327, -3.236, 27.742], [-3.532, -8.564, 27.716], [-7.827, -5.988, 27.683], [-3.347, -3.299, 27.67], [-7.831, -0.537, 27.601], [-7.827, -11.208, 27.604]]}, "structure_relaxed_in_r2scan": {"lattice_angstrom": [[-8.936, 0.0, 0.0], [-4.468, -13.403, 0.0], [-1.899, 2.115, 47.088]], "species": ["Ni", "Ni", "Ni", "Ni", "Ni", "Ni", "Ni", "Ni", "Ni", "Ni", "Ni", "Ni", "Ni", "Ni", "Ni", "La", "La", "La", "La", "Ni", "Ni", "Ni", "Ni", "Ni", "La", "La", "La", "La", "Te", "Te", "Te", "Te", "Te", "Te", "Te", "La", "Cd", "Cd", "Cd", "La", "Cd", "Cd", "Te", "Te", "Te", "Te", "Te", "Te", "Zn", "Zn", "Zn", "Zn", "Zn", "Zn", "Te", "Te", "Te", "Te", "Te", "Te", "Cd", "Cd", "Cd", "Cd", "Cd", "Cd", "Te", "Te", "Te", "Te", "Te", "Te", "Zn", "Zn", "Zn", "Zn", "Zn", "Zn", "Te", "Te", "Te", "Te", "Te", "Te", "Cd", "Cd", "Cd", "Cd", "Cd", "Cd", "Te", "Te", "Te", "Te", "Te", "Te", "Zn", "Zn", "Zn", "Zn", "Zn", "Zn", "Te", "Te", "Te", "Te", "Te", "Te", "Cd", "Cd", "Cd", "Cd", "Cd", "Cd", "Te", "Te", "Te", "Te", "Te", "Te", "Zn", "Zn", "Zn", "Zn", "Zn", "La", "La", "Te", "Te", "La", "Te", "Te", "Te", "Zn", "Te", "Te", "La", "La", "La", "Ni", "Ni", "Ni", "Ni", "Ni", "La", "La", "La", "La", "La", "Ni", "Ni", "Ni", "Ni", "Ni", "Ni", "Ni", "Ni", "Ni", "Ni", "Ni", "Ni", "Ni", "Ni", "Ni", "Ni", "Ni", "Ni", "Ni", "Ni", "La", "La", "La", "La", "La", "Ni", "Ni", "Ni", "Ni", "Ni", "Ni", "Ni", "Ni", "Ni", "Ni", "Ni", "Ni", "Ni", "Ni", "Ni", "Ni", "Ni", "Ni", "Ni", "Ni", "La", "La", "La", "La", "La", "Ni", "Ni", "Ni", "Ni", "Ni", "La", "La", "La", "La", "La", "Ni", "Ni", "Ni", "Ni", "Ni", "Ni", "Ni", "Ni", "Ni", "Ni", "Ni", "Ni", "Ni", "Ni", "Ni", "Ni", "Ni", "Ni", "Ni", "Ni", "La", "La", "La", "La", "La", "Ni", "Ni", "Ni", "Ni", "Ni"], "cartesian_positions_angstrom": [[-5.349, -6.631, -17.597], [-5.097, -1.365, -17.644], [-5.188, -3.986, -17.608], [-0.748, -1.279, -17.578], [-7.399, -2.692, -17.587], [-5.33, -9.527, -17.478], [-2.884, -5.272, -17.486], [-9.727, -12.069, -17.586], [-2.901, -0.008, -17.549], [-7.457, -8.006, -17.506], [-9.668, -9.41, -17.445], [-9.664, -3.992, -17.534], [-9.582, -6.572, -17.377], [-5.201, -12.166, -17.432], [-11.973, -10.903, -17.366], [-7.62, -10.738, -16.05], [-6.975, -0.488, -15.83], [-3.31, -2.78, -15.792], [-7.364, -4.871, -15.691], [-4.457, -5.456, -15.777], [-8.973, -2.523, -15.75], [-8.839, -13.3, -15.749], [-8.865, -8.058, -15.596], [-4.615, -10.813, -15.544], [-5.439, -7.93, -15.016], [-11.054, -10.337, -14.878], [-10.774, -6.111, -14.694], [-1.22, -0.168, -14.366], [-9.338, -3.282, -13.448], [-4.823, -4.747, -13.452], [-6.004, -10.646, -13.332], [-8.174, -7.415, -13.289], [-4.179, -0.655, -13.442], [-11.965, -12.819, -12.703], [-3.18, -8.311, -12.46], [-6.484, -2.332, -11.938], [-2.321, -5.966, -10.919], [-6.212, -13.431, -11.042], [-11.315, -10.654, -10.873], [-6.559, -8.791, -10.739], [-2.048, -3.272, -10.691], [-6.982, -5.142, -10.645], [-8.834, -11.093, -9.553], [-4.455, -2.225, -9.395], [-8.642, -2.275, -9.321], [-8.97, -6.869, -9.259], [-4.66, -11.091, -9.268], [-4.597, -6.699, -9.2], [-8.962, -9.074, -7.815], [-8.909, -4.517, -7.848], [-4.436, -8.92, -7.766], [-4.5, -4.384, -7.823], [-4.456, 0.018, -7.926], [-0.006, -0.069, -7.849], [-11.169, -8.936, -6.376], [-2.234, -4.468, -6.376], [-6.702, -8.936, -6.376], [-6.702, -4.468, -6.376], [-6.702, 0.0, -6.376], [-2.234, 0.0, -6.376], [-11.169, -11.169, -4.653], [-2.234, -6.702, -4.653], [-6.702, -11.169, -4.653], [-6.702, -6.702, -4.653], [-6.702, -2.234, -4.653], [-2.234, -2.234, -4.653], [-8.936, -11.169, -2.929], [-8.936, -6.702, -2.929], [-4.468, -11.169, -2.929], [-4.468, -6.702, -2.929], [-4.468, -2.234, -2.929], [-8.936, -2.234, -2.929], [-8.936, -8.936, -1.464], [-8.936, -4.468, -1.464], [-4.468, -8.936, -1.464], [-4.468, -4.468, -1.464], [-4.468, 0.0, -1.464], [0.0, 0.0, -1.464], [-11.169, -8.936, 0.0], [-2.234, -4.468, 0.0], [-6.702, -8.936, 0.0], [-6.702, -4.468, 0.0], [-6.702, 0.0, 0.0], [-2.234, 0.0, 0.0], [-11.169, -11.169, 1.724], [-2.234, -6.702, 1.724], [-6.702, -11.169, 1.724], [-6.702, -6.702, 1.724], [-6.702, -2.234, 1.724], [-2.234, -2.234, 1.724], [-8.936, -11.169, 3.447], [-8.936, -6.702, 3.447], [-4.468, -11.169, 3.447], [-4.468, -6.702, 3.447], [-4.468, -2.234, 3.447], [-8.936, -2.234, 3.447], [-8.936, -8.936, 4.912], [-8.936, -4.468, 4.912], [-4.468, -8.936, 4.912], [-4.468, -4.468, 4.912], [-4.468, 0.0, 4.912], [0.0, 0.0, 4.912], [-11.169, -8.936, 6.376], [-2.234, -4.468, 6.376], [-6.702, -8.936, 6.376], [-6.702, -4.468, 6.376], [-6.702, 0.0, 6.376], [-2.234, 0.0, 6.376], [-11.194, -11.146, 8.059], [-1.871, -6.662, 8.088], [-6.869, -11.186, 8.24], [-6.746, -6.723, 8.073], [-6.713, -2.275, 8.066], [-2.35, -2.25, 8.105], [-4.316, -6.689, 9.438], [-8.942, -2.3, 9.769], [-8.763, -6.726, 10.018], [-4.474, -11.023, 9.889], [-4.57, -2.306, 10.023], [-9.21, -10.98, 10.083], [-2.559, -0.186, 10.368], [-3.689, -8.64, 11.145], [-8.754, -4.421, 11.37], [-10.22, -8.725, 11.394], [-4.531, -4.947, 11.324], [-7.218, -0.082, 11.529], [-6.697, -11.266, 12.358], [-5.744, -7.985, 12.846], [-1.125, -0.821, 13.034], [-3.77, -2.685, 13.274], [-7.104, -3.164, 13.291], [-10.54, -5.139, 13.212], [-9.257, -13.096, 13.686], [-4.9, -5.466, 13.691], [-12.651, -11.114, 13.77], [-8.902, -9.204, 13.816], [-2.897, -8.036, 14.432], [-7.875, -6.089, 15.138], [-7.648, -0.592, 15.444], [-4.801, -0.696, 15.987], [-4.804, -5.973, 15.993], [-8.947, -3.144, 15.889], [-4.636, -11.362, 16.036], [-9.297, -8.249, 16.077], [-6.24, -9.134, 16.111], [-2.141, -0.218, 16.133], [-10.222, -11.041, 16.212], [-5.926, -3.437, 16.433], [-2.209, -5.122, 16.424], [-8.431, -4.512, 17.841], [-4.124, -7.352, 17.8], [-10.83, -8.465, 17.82], [-6.318, -6.027, 17.838], [-1.638, -2.949, 17.755], [-8.401, -1.855, 17.862], [-6.267, -11.292, 17.873], [-6.209, -0.556, 17.914], [-3.973, -9.927, 17.863], [-8.552, -7.108, 17.937], [-3.956, -1.881, 17.896], [-12.932, -12.626, 17.934], [-8.494, -9.858, 17.923], [-8.525, -12.61, 17.922], [-4.161, -4.649, 18.159], [-3.336, -8.538, 19.773], [-7.686, -5.774, 19.79], [-3.044, -3.191, 19.731], [-7.7, -0.584, 19.785], [-7.746, -11.281, 19.769], [-10.786, -11.279, 19.7], [-6.376, -8.586, 19.656], [-10.706, -5.97, 19.744], [-6.258, -3.185, 19.81], [-1.717, -0.504, 19.683], [-4.888, -6.145, 19.848], [-9.317, -3.282, 19.811], [-4.734, -0.567, 19.834], [-4.786, -11.163, 19.808], [-9.418, -8.591, 19.795], [-4.045, -9.889, 21.702], [-8.538, -7.196, 21.649], [-4.04, -4.576, 21.616], [-8.476, -1.897, 21.686], [-8.501, -12.58, 21.679], [-4.047, -7.278, 21.759], [-8.511, -4.581, 21.732], [-4.005, -1.954, 21.664], [-12.966, -12.625, 21.659], [-8.526, -9.935, 21.648], [-10.799, -8.582, 21.735], [-6.293, -5.907, 21.774], [-1.789, -3.237, 21.745], [-6.255, -0.56, 21.723], [-6.29, -11.26, 21.688], [-10.758, -11.271, 23.083], [-6.286, -8.544, 23.047], [-10.837, -5.883, 23.122], [-6.237, -3.306, 23.136], [-1.806, -0.561, 23.061], [-3.343, -8.589, 23.784], [-7.826, -5.919, 23.777], [-3.319, -3.246, 23.721], [-7.775, -0.562, 23.721], [-7.789, -11.251, 23.69], [-4.859, -5.943, 24.666], [-9.278, -3.238, 24.401], [-4.82, -0.554, 24.354], [-4.842, -11.263, 24.357], [-9.318, -8.566, 24.315], [-4.876, -8.621, 25.784], [-9.341, -5.924, 25.807], [-4.807, -3.218, 25.765], [-0.367, -0.554, 25.721], [-9.288, -11.255, 25.689], [-2.637, -7.284, 25.858], [-7.106, -4.606, 25.866], [-2.608, -1.927, 25.774], [-11.536, -12.617, 25.756], [-7.089, -9.93, 25.72], [-11.578, -9.893, 25.813], [-7.112, -7.286, 25.81], [-2.604, -4.542, 25.786], [-7.054, -1.888, 25.769], [-7.078, -12.576, 25.754], [-10.692, -11.269, 27.606], [-6.353, -8.682, 27.695], [-10.894, -5.836, 27.71], [-6.236, -3.219, 27.657], [-1.859, -0.556, 27.62], [-4.781, -0.543, 27.729], [-4.857, -11.279, 27.745], [-9.391, -8.578, 27.662], [-4.884, -5.932, 28.294], [-9.319, -3.256, 27.781], [-3.545, -8.548, 27.754], [-7.858, -6.018, 27.72], [-3.344, -3.3, 27.711], [-7.842, -0.556, 27.615], [-7.837, -11.172, 27.643]]}}], "notes_on_the_results": {"notes": ["in cells 1 and 2 the two interfaces together are rich in the semiconductor's anions, as the search could choose among a face's endings and add atoms; a real contact with fewer to draw on could have another barrier", "at electron barriers under 0.16 eV the Fermi level is inside r²SCAN's own conduction band, whose electrons may hold the barrier up", "in all of its cells the two crystals have mixed, so the interface isn't abrupt: the barrier there is that of the mixed layer found, and not of the contact's own crystal and face, and the interface energy includes the heat of that reaction, as far as this thin cell and short search let it go", "the search could add or remove atoms at the chemical potentials given, as if from a reservoir, and the interface energy includes what that gained; had the two crystals been their only source, with pure elements left over or the alloy's proportions shifted, the same cells would give −0.30 J/m², or less if those elements reacted in turn", "along (001) this ordered alloy is a stack of pure planes, and the search tried only three of each face's four endings, so which parent compound's layer meets the contact, and a surplus of up to a plane, may come from that limit or from only a slight preference"]}, "run_times": ["structure search with the learned potential PET-MAD, 2 runs (229 to 239 atoms): 1,432 to 1,457 s each on 16 vCPUs (AMD EPYC).", "r²SCAN relaxation in our DFT code, 2 runs (229 to 239 atoms): 462 to 855 s each on 60 vCPUs (AMD EPYC).", "r²SCAN single point in our DFT code (229 atoms): 1,512 s on 60 vCPUs (AMD EPYC).", "r²SCAN single point in our DFT code (239 atoms): 461 s on 60 vCPUs (AMD EPYC)."]}